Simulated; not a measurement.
{"formula": "SbO2F", "space_group": "C2/c", "property": "Bader charges", "method": {"name": "r²SCAN, with Bader's analysis of the density", "program": "our DFT code", "known_error": "In our tests on over 100 crystals, our DFT code's and VASP's mean charges of an element differed by 0.01 e in the median, and by about 0.3 e at most, in perchlorates, where our DFT code's match a calculation with all the electrons."}, "notes": ["A Bader charge is not an oxidation state: in a salt it's usually smaller, and in an alloy it also counts how the atoms share the space.", "Our own script averages the atoms' charges, and gives any maximum of the density on a bond between two like atoms of a non-metal or metalloid to those atoms.", "The values leave out spin–orbit coupling.", "The remaining notes are on the crystal's structure and ground state.", "The gap in r²SCAN is typically 20 to 30% too narrow, by our tests."], "caution": "The crystal's structure or ground state is in some doubt; see the notes after the results.", "values": {"mean_charges_e": {"Sb": 3.19, "O": -1.22, "F": -0.76}, "mean_basin_volumes_Å3": {"Sb": 8.9, "O": 14.2, "F": 13.0}}, "structure": {"cell": {"a": 9.114, "b": 4.899, "c": 5.252, "beta": 120.86}, "sites": [["Sb", "4c", 0.25, 0.25, 0], ["O", "8f", 0.1867, 0.0707, 0.2545], ["F", "4e", 0, 0.6145, 0.25]], "relaxed_in": "r²SCAN", "starting_structure": "a calculated one from the Materials Project"}, "ground_state": {"method": "r²SCAN", "program": "our DFT code", "energy_above_hull_meV_per_atom": 40, "magnetic_order": "none"}, "notes_on_the_results": {"notes": ["The remaining notes are on the crystal's structure and ground state.", "The crystal lies 40 meV per atom above another structure of this formula, one from our own calculations in space group P2_1/c, whose strongest bonds, judged by their lengths, form layers."]}, "run_times": {"this_property": ["Our DFT code, r²SCAN single point with Bader charges (8 atoms, 384 k-points): 12 s on 4 vCPUs (AMD EPYC)."]}}